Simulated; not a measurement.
{"formula": "NaLi2NpO4", "space_group": "I-4m2", "property": "Bader charges", "method": {"name": "r²SCAN+U (U = 1 eV on Np), with Bader's analysis of the density", "program": "our DFT code", "known_error": "In our tests on over 100 crystals, our DFT code's and VASP's mean charges of an element differed by 0.01 e in the median, and by about 0.3 e at most, in perchlorates, where our DFT code's match a calculation with all the electrons."}, "notes": ["Sites are numbered by element in the order of the structure's list, and are given only where an element's atoms differ by 0.05 e or more.", "A Bader charge is not an oxidation state: in a salt it's usually smaller, and in an alloy it also counts how the atoms share the space.", "Our own script averages the atoms' charges, and gives any maximum of the density on a bond between two like atoms of a non-metal or metalloid to those atoms.", "The values leave out spin–orbit coupling.", "The remaining notes are on the crystal's structure and ground state.", "The ground state's moments on neptunium are the spins alone, without the orbital moments that spin–orbit coupling brings. The real moments on neptunium, and their order, may be quite different, or they may vanish.", "With spin–orbit coupling a gap in r²SCAN+U is usually too narrow, so it needn't be nearer the real one than the gap without.", "r²SCAN+U can choose the wrong magnetic order, or give one to a crystal that really has none."], "caution": "The crystal's structure or ground state is in some doubt; see the notes after the results.", "values": {"mean_charges_e": {"Na": 0.85, "Li": 0.91, "Np": 2.6, "O": -1.32}, "charges_of_unlike_sites_e": {"O1": -1.41, "O2": -1.23}, "mean_basin_volumes_Å3": {"Na": 7.0, "Li": 3.4, "Np": 15.3, "O": 15.6}}, "structure": {"cell": {"a": 4.541, "c": 8.877}, "sites": [["Na", "2a", 0, 0, 0], ["Li", "2b", 0, 0, 0.5], ["Li", "2c", 0, 0.5, 0.25], ["Np", "2d", 0, 0.5, 0.75], ["O", "4e", 0, 0, 0.2625], ["O", "4f", 0, 0.5, 0.5285]], "relaxed_in": "r²SCAN+U (U = 1 eV on Np)", "starting_structure": "a calculated one from the Alexandria database"}, "ground_state": {"method": "r²SCAN+U", "program": "our DFT code", "energy_above_hull_meV_per_atom": 41, "magnetic_order": "antiferromagnetic"}, "notes_on_the_results": {"notes": ["The remaining notes are on the crystal's structure and ground state.", "An order of the f orbitals strains the crystal by up to 0.5% and shifts atoms by up to 0.05 Å, which is averaged out in the structure that is given."]}, "run_times": {"this_property": ["Our DFT code, r²SCAN+U single point with Bader charges (16 atoms, 210 k-points, spin-polarised): 49 s on 16 vCPUs (Intel Xeon)."]}}